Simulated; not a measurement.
{"formula": "Sr2CaP2", "space_group": "Ibam", "property": "point defect", "of": {"defect": "La on Ca's site"}, "method": {"name": "HSE06 supercell at one k-point, with the atoms held where r²SCAN+rVV10 left them after a search in PBEsol, and corrected for its size", "program": "VASP 6.6.1, with our DFT code for the band gap and the permittivities, and pydefect 0.10.1 for the correction"}, "notes": ["Charges from +1 to −3 were calculated, in a supercell of 50 atoms whose images lie 11.9 Å apart. There, at one mean-value k-point, away from Γ, VASP relaxed 22 defect structures with PBEsol, and then, with r²SCAN+rVV10, the best at each charge that the defect held. A relaxation stops, often at its first step in the second functional, once it is predicted to gain under 4 meV more in the first or 8 meV in the second, and that gain is counted. One that runs out of steps may have up to 50 meV left. The size correction (after Kumagai and Oba) uses a static permittivity of 11 to 43 by axis.", "VASP then ran HSE06 on five of the defect's structures and on the perfect cell, with the atoms held. Those are the states that were stable in r²SCAN or might become so, with any other spin that lay lowest in PBEsol but that neither of the two could hold, and the hybrid hasn't tested any other charge. The valence-band top is the perfect cell's highest level, moved by r²SCAN's step from its k-point to the true top, and the gap of 2.0 eV is HSE06's by our DFT code.", "Where La has a partly filled d or f shell, its levels are less sure, since its structures and spins come from semilocal functionals, and a hybrid too can misplace such a shell.", "Each charge's spin was chosen at a k-point that splits degenerate levels, and in PBEsol unless another came close there, so a higher one may be the true one. Only the nearest neighbours are listed, so longer bonds may be left out.", "The remaining notes are on the crystal's structure and ground state.", "The gap in r²SCAN+rVV10 is typically 20 to 30% too narrow, by our tests."], "caution": "Some of these results are doubtful; see the notes after them.", "structure": {"cell": {"a": 7.665, "b": 11.888, "c": 6.544}, "sites": [["Sr", "8j", 0.1401, 0.3535, 0], ["Ca", "4a", 0, 0, 0.25], ["P", "8j", 0.2471, 0.1105, 0]], "relaxed_in": "r²SCAN+rVV10", "starting_structure": "a calculated one from the Alexandria database"}, "values": {"host_band_gap_eV": 1.96, "stable_charges": null, "transition_levels": [{"charges": "+1/0", "above_valence_band_eV": null, "below_conduction_band_eV": null}, {"charges": "0/-1", "above_valence_band_eV": null, "below_conduction_band_eV": null}]}, "ground_state": {"method": "r²SCAN+rVV10", "program": "our DFT code", "energy_above_hull_meV_per_atom": 49, "magnetic_order": "none"}, "notes_on_the_results": {"notes": ["The study in r²SCAN has these doubts. At a charge of 0 the electron settles on La, whose empty 4f levels r²SCAN puts too low, so that charge's energy and levels aren't settled. At a charge of −1 the electron settles on La, whose empty 4f levels r²SCAN puts too low, so that charge's energy and levels aren't settled. Whether a charge more negative than 0 is stable isn't known, since that turns on an energy that this method can't give. The hybrid ran only on its structures, so a level beside a charge of 0 and −1 isn't settled here either.", "As the Fermi level rises through the gap, the defect's charge seems to go from +1 to 0, then −1. (+1/0) isn't settled: at a charge of 0, the study in r²SCAN, with self-interaction taken out, traps its electron, and the hybrid binds it less than that study does, and by under 0.6 eV if at all, on a structure from that study. Whatever that state's energy, the charges +1 and −1 cross 1.85 eV above the valence-band top and 0.11 eV below the conduction-band bottom, so the donor level is at least that deep. (0/−1) isn't settled: at a charge of 0, the study in r²SCAN, with self-interaction taken out, traps its electron, and the hybrid binds it less than that study does, and by under 0.6 eV if at all, on a structure from that study. The charge of −1 may not be stable at all, since the state at a charge of 0 may lie lower.", "Counting from the valence-band top, the study from r²SCAN+rVV10's energies, in the same gap, has (+1/0) at 1.65 eV; (0/−1) unsettled at 1.93 eV. That study's energy at a charge of 0 isn't plain r²SCAN's, whose self-interaction tends to spread a carrier. The trapped electron's energy is taken from its orbital, as calculated in the same structure without that carrier. Not all of that study's levels are settled.", "At a charge of +1, it has 4 P at 2.83 Å and 2 Ca at 3.34 Å, where Ca had 4 P at 2.83 Å and 2 Ca at 3.27 Å. At a charge of −1, with two unpaired electrons and 43% of the atoms' spin on one La, it has 4 P at 2.85 to 3.04 Å and 2 Ca at 3.22 to 3.26 Å, where Ca had 4 P at 2.83 Å and 2 Ca at 3.27 Å.", "With self-interaction taken out, the study in r²SCAN traps an electron 0.31 eV from the conduction-band bottom, at a charge of 0. Methods can differ by half an eV or more on such a carrier, even on one structure.", "These further numbers aren't settled. A state at a charge of 0 isn't counted, since a carrier is bound less than in r²SCAN with its self-interaction taken out. If it is counted, then by HSE06's own states, at +1, 0, −1 and −2, (+1/0) lies 0.21 eV below the conduction-band bottom, and (0/−1) lies 0.01 eV below the conduction-band bottom."], "on_the_method": {"known_error": "Twenty donors' levels were 0.13 eV from measured ones on average, but the eight deeper than 0.1 eV were 0.3 off and the worst 1.2."}}, "run_times": {"this_property": ["Our DFT code, r²SCAN single point, 2 runs (10 atoms): 6 s (32 k-points) and 10 s (144 k-points) on 4 vCPUs (AMD EPYC).", "Our DFT code, r²SCAN single point with band energies, 3 runs (10 atoms): from 7 s (32 k-points, bands at 4 k-points) to 14 s (32 k-points, bands at 63 k-points) on 4 vCPUs, summing to 33 s.", "Our DFT code, HSE06 single point with band energies (10 atoms, 32 k-points, bands at 1 k-point): 48 s on 16 vCPUs (Intel Xeon).", "Our DFT code, r²SCAN DFPT Γ-point phonons, permittivity and Born charges with their ground state (10 atoms, 48 k-points, further k-points of its own for the field's response): 56 s on 16 vCPUs (AMD EPYC).", "Our DFT code, r²SCAN DFPT Γ-point phonons with their ground state (10 atoms, 240 k-points): 97 s on 16 vCPUs (Intel Xeon).", "pydefect, finite-size charge corrections, 32 runs: 2 to 3 s each on 4 vCPUs, summing to 77 s.", "Its runs, timed or not, include those on the perfect crystal, and the semilocal search for the defect's structures."]}}